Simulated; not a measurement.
{"formula": "Ba14Rh3Ag6", "space_group": "P3m1", "property": "orbital make-up of the electronic states", "method": {"name": "r²SCAN, with Löwdin's projections of the states", "program": "our DFT code", "known_error": "In our tests on 61 crystals, our DFT code and VASP agreed within 0.05 eV on a centre and 1 point on a share nine times in ten, but another choice of orbitals often changes a share by 10 to 60% of itself, and typically moves a centre by 0.1 eV, or by 0.3 for an early metal's d and 0.7 for a metal's p."}, "notes": ["Our DFT code projects the states on free atoms' orbitals, made orthogonal by Löwdin's method, and our own script averages over energy, so counts and shares are approximate.", "A shell's centre is the mean energy of the middle 80% of its filled states, over all its element's atoms, and its marks are the means around their 10% and 90% points. Its count includes its share of the bonds, so a formally empty shell has one too.", "Energies are from the Fermi level, and states are counted down to −12 eV, or −17 for Ba 5p. A shell may have gaps between its marks, so its centre is a mean and needn't be a level. Weight in a distant band can pull a mark far out, and the centre too.", "Densities of states are of both spins, and are converged to about 5%, except beside narrow peaks and in dips. Those at the Fermi level are averaged over about 0.1 eV, so beside a steep edge they take in its tail.", "The rest of the states lies in shells that aren't named, such as most elements' outer s, or in no orbital, as between the atoms. Most metals' empty p shells aren't projected on, so their neighbours' counts and shares take in part of that weight.", "The empty d shell of Ba is projected on for the shares, and not for the counts.", "The d shell of Ba is wide enough to take in part of the neighbours' states, so its weight at the Fermi level can be too high.", "These states are calculated without spin–orbit coupling, which would split Ba 5p."], "structure": {"cell": {"a": 11.654, "c": 7.964}, "sites": [["Ba", "1a", 0, 0, 0], ["Ba", "1b", "1/3", "2/3", 0.488], ["Ba", "3d", 0.122, 0.878, 0.4638], ["Ba", "3d", 0.2115, 0.7885, 0.9531], ["Ba", "3d", 0.5424, 0.4576, 0.2561], ["Ba", "3d", 0.7882, 0.2118, 0.7917], ["Rh", "1a", 0, 0, 0.6392], ["Rh", "1b", "1/3", "2/3", 0.1305], ["Rh", "1c", "2/3", "1/3", 0.0272], ["Ag", "3d", 0.4798, 0.5202, 0.6761], ["Ag", "3d", 0.8546, 0.1454, 0.1881]], "relaxed_in": "r²SCAN", "starting_structure": "a calculated one from the Alexandria database"}, "values": {"filled_shells": {"Ba 5p": {"electrons_per_atom": 6.0, "centre_eV": -14.36, "lower_mark_eV": -14.6, "upper_mark_eV": -14.2}, "Rh 4d": {"electrons_per_atom": 9.1, "centre_eV": -2.07, "lower_mark_eV": -2.3, "upper_mark_eV": -1.6}, "Ag 4d": {"electrons_per_atom": 9.9, "centre_eV": -5.02, "lower_mark_eV": -5.1, "upper_mark_eV": -4.9}}, "states_at_the_fermi_level_per_eV_per_atom": 0.65, "mean_states_per_eV_per_atom_in_ranges_from_the_fermi_level": {"−1.5 to 0 eV": 0.48, "−0.3 to 0 eV": 0.54, "0 to 0.3 eV": 0.91, "0 to 1.5 eV": 1.14}, "shares_at_the_fermi_level_percent": {"Ba 5d": 68, "Rh 4d": 3, "Ag 4d": 1, "the rest": 29}, "states_at_the_fermi_level_per_eV_per_atom_of_its_element": {"Ba 5d": 0.72, "Rh 4d": 0.14, "Ag 4d": 0.016}}, "ground_state": {"method": "r²SCAN", "program": "our DFT code", "energy_above_hull_meV_per_atom": 51, "magnetic_order": "none"}, "notes_on_the_results": {"notes": ["Within 1.5 eV of the Fermi level the density of states, per eV and atom and averaged over about 0.1 eV, is highest (1.43) at +0.60 eV. Unaveraged, it is under 0.002, as in a gap or a very light band, from about −1.23 to −0.98 eV."]}, "run_times": {"this_property": ["Our DFT code, r²SCAN single point with density of states, 2 runs (23 atoms, 80 k-points, 441-point k-mesh for the density of states): 2.5 to 5.7 min each on 16 vCPUs.", "Of these, the runs added for the analysis of the shells (methods run: r²SCAN) used 40 vCPU-minutes.", "Of these, the runs added for the analysis of the Fermi level (methods run: r²SCAN) used 91 vCPU-minutes.", "A calculation may also rest on runs that weren't added for it."]}}